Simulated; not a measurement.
{"material": "amorphous Si₅₅N₂₈C₁₂H₅ at 2.424 g/cm³", "nominal_atomic_percent": {"C": 12.0, "H": 5.0, "N": 28.0, "Si": 55.0}, "how_its_cells_were_made": "Learned potentials (NEPs) cooled 6 melts of about 103 atoms (starting temperature 3400 to 4000 K) at 7.5 to 33 K/ps, at the stated density. Of several coolings of each, the amorphous one of lowest energy was annealed by the learned potential PET-MAD. The amorphous ones were 2 from NEP89 and 4 from the NEP fitted to PBEsol. VASP, in r²SCAN+rVV10 without spin, then relaxed each glass's atoms at 0 K. Springs hindered gas molecules from forming while it was hot. The density is an input. So fast a quench leaves far more dangling bonds than a real film has, and the composition may really crystallise or unmix.", "cell": "Number 6 of 6. One cell's values scatter about the glass's.", "atoms_in_the_cell": {"C": 12, "H": 5, "N": 29, "Si": 56}, "structure": {"method": "A learned potential's quench, last relaxed in r²SCAN+rVV10 by our DFT code.", "cubic_cell_side_angstrom": 11.339, "positions_angstrom": {"C": [[0.52, 7.64, 1.49], [1.15, 3.27, 5.48], [3.9, 11.21, 6.47], [9.36, 8.81, 1.22], [10.34, 2.03, 9.08], [4.95, 10.27, 0.17], [5.93, 1.83, 10.78], [4.48, 4.74, 2.82], [10.48, 9.76, 5.89], [3.17, 1.91, 3.63], [4.97, 7.77, 4.49], [7.66, 2.2, 8.04]], "H": [[3.78, 6.0, 9.02], [0.09, 10.18, 2.56], [5.52, 6.29, 6.79], [3.18, 4.48, 7.04], [8.3, 8.42, 7.52]], "N": [[3.2, 7.57, 6.86], [0.48, 6.17, 6.09], [6.65, 8.81, 2.19], [2.67, 3.39, 1.17], [3.83, 9.24, 8.93], [1.26, 9.57, 7.39], [7.97, 10.9, 6.68], [1.74, 5.12, 10.48], [2.81, 0.75, 0.87], [9.68, 4.0, 6.63], [7.91, 8.7, 4.94], [3.55, 0.63, 9.4], [1.59, 7.51, 9.12], [5.82, 8.92, 6.91], [10.41, 2.09, 0.62], [8.34, 3.8, 10.65], [2.87, 5.82, 4.78], [1.88, 8.6, 4.8], [1.52, 1.44, 7.62], [7.69, 6.77, 3.16], [2.42, 9.55, 0.59], [10.31, 1.31, 6.38], [3.28, 7.6, 2.58], [1.42, 0.16, 5.13], [6.05, 11.03, 8.73], [3.48, 10.41, 3.25], [0.62, 4.13, 8.17], [1.68, 2.38, 10.18], [3.38, 7.38, 11.18]], "Si": [[0.38, 5.99, 2.42], [5.84, 1.77, 1.36], [3.52, 2.0, 1.81], [5.17, 0.31, 10.1], [7.89, 7.58, 1.58], [8.71, 10.63, 1.41], [7.61, 0.33, 8.2], [1.02, 9.88, 5.68], [2.02, 7.01, 5.69], [9.77, 4.65, 2.14], [10.8, 8.33, 0.05], [4.08, 6.36, 3.59], [6.41, 10.4, 1.38], [2.33, 7.87, 1.19], [10.71, 8.86, 2.54], [10.35, 0.38, 0.23], [9.72, 8.54, 4.7], [7.1, 2.94, 9.73], [4.89, 7.56, 6.33], [2.92, 4.22, 5.59], [9.48, 2.48, 7.49], [8.07, 4.33, 5.81], [8.67, 5.54, 3.96], [10.88, 9.52, 7.82], [7.49, 9.22, 6.54], [7.95, 4.97, 0.67], [5.78, 4.19, 1.47], [8.76, 0.84, 3.48], [0.08, 4.47, 6.53], [5.04, 3.62, 10.56], [2.4, 4.56, 2.42], [11.17, 7.4, 9.24], [6.71, 8.09, 3.79], [6.91, 2.32, 4.53], [4.54, 3.26, 4.16], [9.4, 11.32, 5.68], [10.46, 2.42, 2.39], [0.14, 4.99, 9.65], [3.85, 9.0, 10.66], [1.4, 2.88, 3.65], [4.93, 10.16, 7.68], [2.47, 8.55, 8.07], [3.5, 10.63, 1.45], [3.4, 8.77, 3.83], [10.76, 6.45, 4.65], [2.69, 6.44, 9.91], [9.83, 0.14, 9.27], [2.6, 3.67, 10.83], [6.37, 2.89, 6.76], [2.24, 0.8, 10.57], [3.14, 0.28, 4.62], [0.72, 1.5, 6.06], [0.85, 10.32, 11.13], [0.76, 2.49, 8.75], [10.01, 3.17, 10.59], [3.04, 0.72, 7.76]]}}, "density": {"method": "It's an input.", "g_per_cm3": 2.42}, "pressure": {"method": "The static pressure at that density, in r²SCAN+rVV10 by our DFT code.", "known_error": "It was within 1.5 GPa of VASP's in 19 films. It depends on the quench, and isn't a prediction of a deposited film's stress.", "gpa": -5.5}, "thermal_conductivity": {"method": "Calculated by the harmonic theory of Allen and Feldman, in r²SCAN+rVV10 without spin, by our plane-wave PAW DFT code. That relaxed the cell's atoms again at its volume, to 0.003 eV/Å, and found its force constants by perturbation theory, at 500 eV and the k-point (¼, ¼, ¼). They were interpolated to 4×4×4 wavevectors, with the long-ranged forces of the Born charges. A mode's diffusivity sums its couplings to the others by the heat flux, and we gave that sum's delta function a Gaussian's standard deviation of 1.5 meV, which is four spacings of the lower half of the modes. The modes have Bose–Einstein statistics, and the structure is frozen at every temperature. Anharmonicity, the long free paths of sound waves, any electrons' heat and a film's interfaces are left out.", "known_error": "It failed its check, and can read far too low. For 17 films of silicon nitride, silicon and carbon at room temperature, it gave a median 0.7 of the measured value, and 0.4 to 1.0 for eight in ten. It told them apart no better than one constant does. Hydrogenated silicon came out at a third of the measured value, and a bulk diamond-like carbon at under a tenth. Three carbon films read 0.8 to 1.5 at room temperature, and 0.4 to 0.9 at 100 K.", "cautions": ["Some of these results are doubtful; see the notes after them."], "at_300_k_w_per_m_k": 0.883, "along_x_y_and_z_at_300_k_w_per_m_k": [0.87, 0.873, 0.906], "by_temperature_w_per_m_k": {"100 K": 0.405, "150 K": 0.599, "200 K": 0.73, "250 K": 0.82, "300 K": 0.883, "400 K": 0.961, "500 K": 1.01, "600 K": 1.03}, "notes_on_the_results": {"cautions": ["In this cell, halving or doubling the Gaussian changes the value at 100 K by 15%."]}}, "dielectric_response": {"method": "Perturbation theory in r²SCAN+rVV10 by our DFT code, on a shifted 2×2×2 mesh, with the ions' part from the harmonic modes at Γ. One soft mode can dominate that part in a cell.", "known_error": "These weren't checked against measurements, and defect levels in a quenched cell's gap can inflate them. In 16 cells the electronic constant was a median 7% above that of a method in VASP, and the static one 11%.", "electronic_dielectric_constant": 8.11, "static_dielectric_constant": 11.7, "mean_born_charges_e": {"C": -2.56, "H": -0.56, "N": -2.93, "Si": 2.12}}, "run_times": ["r²SCAN+rVV10 relaxation, perturbation theory with a field and Allen–Feldman sums in our DFT code (102 atoms): 748 s on 16 vCPUs (AMD EPYC)."]}